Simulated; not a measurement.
{"formula": "Ti8VSb2", "space_group": "Immm", "property": "orbital make-up of the electronic states", "method": {"name": "r²SCAN, with Löwdin's projections of the states", "program": "our DFT code", "known_error": "In our tests on 61 crystals, our DFT code and VASP agreed within 0.05 eV on a centre and 1 point on a share nine times in ten, but another choice of orbitals often changes a share by 10 to 60% of itself, and typically moves a centre by 0.1 eV, or by 0.3 for an early metal's d and 0.7 for a metal's p."}, "notes": ["Our DFT code projects the states on free atoms' orbitals, made orthogonal by Löwdin's method, and our own script averages over energy, so counts and shares are approximate.", "A shell's centre is the mean energy of the middle 80% of its filled states, over all its element's atoms, and its marks are the means around their 10% and 90% points. Its count includes its share of the bonds, so a formally empty shell has one too.", "Energies are from the Fermi level, and states are counted down to −17 eV. A shell may have gaps between its marks, so its centre is a mean and needn't be a level. Weight in a distant band can pull a mark far out, and the centre too.", "Densities of states are of both spins, and are converged to about 5%, except beside narrow peaks and in dips. Those at the Fermi level are averaged over about 0.1 eV, so beside a steep edge they take in its tail.", "The rest of the states lies in shells that aren't named, such as most elements' outer s, or in no orbital, as between the atoms. Most metals' empty p shells aren't projected on, so their neighbours' counts and shares take in part of that weight.", "These states are calculated without spin–orbit coupling, which would split Sb 5p.", "The remaining notes are on the crystal's structure and ground state.", "r²SCAN can give a metal moments that are too large, or that the real one lacks, and can choose the wrong order."], "structure": {"cell": {"a": 4.709, "b": 6.238, "c": 13.158}, "sites": [["Ti", "4g", 0, 0.2564, 0], ["Ti", "4i", 0, 0, 0.1679], ["Ti", "8l", 0, 0.2316, 0.3678], ["V", "2b", 0, 0.5, 0.5], ["Sb", "4j", 0.5, 0, 0.3123]], "relaxed_in": "r²SCAN", "starting_structure": "a calculated one from the Alexandria database"}, "values": {"filled_shells": {"Ti 3d": {"electrons_per_atom": 3.0, "centre_eV": -1.34, "lower_mark_eV": -3.6, "upper_mark_eV": -0.3}, "V 3d": {"electrons_per_atom": 4.0, "centre_eV": -1.33, "lower_mark_eV": -2.2, "upper_mark_eV": -0.5}, "Sb 5s": {"electrons_per_atom": 1.5, "centre_eV": -10.73, "lower_mark_eV": -11.2, "upper_mark_eV": -8.3}, "Sb 5p": {"electrons_per_atom": 3.8, "centre_eV": -4.21, "lower_mark_eV": -5.6, "upper_mark_eV": -2.3}}, "states_at_the_fermi_level_per_eV_per_atom": 0.71, "mean_states_per_eV_per_atom_in_ranges_from_the_fermi_level": {"−1.5 to 0 eV": 1.17, "−0.3 to 0 eV": 0.83, "0 to 0.3 eV": 0.71, "0 to 1.5 eV": 1.07}, "shares_at_the_fermi_level_percent": {"Ti 3d": 83, "V 3d": 7, "Sb 5p": 2, "the rest": 8}, "states_at_the_fermi_level_per_eV_per_atom_of_its_element": {"Ti 3d": 0.81, "V 3d": 0.53, "Sb 5s": 0.009, "Sb 5p": 0.081}}, "ground_state": {"method": "r²SCAN", "program": "our DFT code", "energy_above_hull_meV_per_atom": 79, "magnetic_order": "antiferromagnetic"}, "notes_on_the_results": {"notes": ["Within 1.5 eV of the Fermi level the density of states, per eV and atom and averaged over about 0.1 eV, is highest (1.69) at −0.85 eV. It stays above half of that from −2.08 to −0.18 eV, which reaches beyond those 1.5 eV. Within 1.5 eV of the Fermi level it is lowest (0.65) at +0.10 eV."]}, "run_times": {"this_property": ["Our DFT code, r²SCAN single point with density of states (22 atoms, 144 k-points, 770-point k-mesh for the density of states, spin-polarised): 80 s on 16 vCPUs (AMD EPYC)."]}}